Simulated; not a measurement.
{"formula": "YMg", "space_group": "Pm-3m", "property": "relaxed structure and ground state", "method": {"name": "BEEF-vdW", "program": "VASP 6.6.1", "in_general": "The crystal is relaxed with density functional theory in VASP, a plane-wave PAW code, using BEEF-vdW, a nonlocal van der Waals functional that was trained on molecules, solids and surfaces, with spin. DFT starts from a learned potential's guess (PET-MAD or PET-OMat) where that lies near the starting structure, and from the starting structure too where the guess goes far. A few collinear magnetic orders are tried wherever a moment survives, and the relaxation keeps the starting symmetry unless such an order lowers it. All this is at 0 K, for perfectly ordered crystals, without zero-point energy, spin–orbit coupling or a Hubbard U. VASP gives the energies, forces and stresses, and our own optimiser moves the atoms and the cell, with the stress corrected for the finite cutoff."}, "structure": {"cell": {"a": 3.804}, "sites": [["Y", "1a", 0, 0, 0], ["Mg", "1b", 0.5, 0.5, 0.5]], "relaxed_in": "BEEF-vdW", "starting_structure": "a measured one from the Crystallography Open Database", "before_relaxation": {"space_group": "Pm-3m", "cell": {"a": 3.797}, "sites": [["Y", "1a", 0, 0, 0], ["Mg", "1b", 0.5, 0.5, 0.5]]}}, "values": {"volume_Å3_per_atom": 27.52, "density_g_per_cm3": 3.42, "formation_energy_eV_per_atom": -0.109, "band_gap_eV": 0.0, "magnetic_order": "none"}, "measured": ["Measured at an unlisted temperature: a = 3.797 Å (Zanicchi et al., Journal of the Less-Common Metals 142, L31, 1988; COD 1539461). The relaxed volume is 0.6% larger."], "notes_on_the_results": {"notes": ["Relaxed YMg: space group Pm-3m, 2 atoms in the primitive cell, 27.52 Å³ per atom, 3.42 g/cm³", "Neighbours: Y has 8 Mg at 3.29 Å and 6 Y at 3.80 Å. Mg has 8 Y at 3.29 Å [cube]. The shortest Mg–Mg distance is 3.80 Å.", "Formation energy: −0.109 eV per atom, from hcp Y (space group P6_3/mmc) and hcp Mg (space group P6_3/mmc).", "Magnetism: no moments. No lower state came from starting with parallel spins.", "Band gap (BEEF-vdW): none, so it is a metal. The density of states at the Fermi level, averaged over about 0.1 eV, is 1.47 per eV per atom."]}, "run_times": {"this_calculation": ["VASP, BEEF-vdW single point, 3 runs (2 atoms, light settings): from 12 s (5×5×5 k-mesh, spin-polarised) to 21 s (686 k-points, spin-polarised) on 16 vCPUs, summing to 47 s.", "The learned potential PET-OMat, finite-difference Hessian to precondition DFT's relaxation, 2 runs (2 atoms): 4 to 5 s each on 4 vCPUs (AMD EPYC).", "VASP, BEEF-vdW relaxation, 2 runs (2 atoms, 3 steps): 49 s (2,048 k-points) and 52 s (864 k-points) on 16 vCPUs.", "VASP, BEEF-vdW single point with band energies (2 atoms, 864 k-points, bands at 85 k-points): 28 s on 16 vCPUs (AMD EPYC).", "Together these used 48 vCPU-minutes."]}}